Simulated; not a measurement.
{"property": "capture of carriers at a defect's level", "host": "α-quartz SiO₂", "formula": "SiO2", "space_group": "P3_221", "defect": "B on a site of Si next to S on a site of O", "symbol": "B_Si–S_O", "level": "(+1/0)", "method": "Every value is calculated by DFT, and not measured, in our plane-wave PAW DFT code. Each is under its method's name: the screened hybrid HSE06; DD-r²SCAN, which is r²SCAN with a share of 1/ε∞ = 0.417 of unscreened exact exchange; the middle-range hybrid HISS; or plain r²SCAN, whose gap is too narrow. The cell has 144 sites, on r²SCAN's lattice, with one mean-value k-point and smooth cutoffs centred on 510 eV (HSE06 and HISS) and 540 eV (DD-r²SCAN and r²SCAN). Each charge's start came from a search of many sites, shapes and spins in r²SCAN and HSE06, on an earlier build. HSE06 relaxed those starts. To find two states that a downhill path joins, one charge's structure is then given the other charge and relaxed. Each method relaxed both states at those spins, and followed each along the line through the minima, with closed shells kept unpolarised. Lower electronic states were searched for at both minima's structures, and not at the other points. The points take a looser SCF tolerance than the default, which moved a test's energy by under 0.2 meV. Where the carrier leaves its orbital on the defect, the difference of the two curves is extended as a straight line. Levels have Kumagai and Oba's correction (Phys. Rev. B 89, 195205), and count from that method's own band edges. The ions beyond the cell are added, as a second vibration that a point charge displaces, to the relaxation energies, Huang–Rhys factors, light, barriers and cross-sections. Cross-sections follow Alkauskas, Yan and Van de Walle (Phys. Rev. B 90, 075202), on each method's anharmonic curves. All take HSE06's electron–phonon coupling with the bands within 26 meV of the edge, uncorrected for the cell's charge, and a point charge's Sommerfeld factor at HSE06's harmonic mean mass. That analysis is by our own code. There is no spin–orbit coupling, dispersion term, vibrational entropy or narrowing of the gap by vibrations.", "lab_check": {"result": "This kind missed most of the marks that were set before it was compared with measurements. Only its levels passed. The figures are HSE06's, mostly for Si, Ge and GaN, and no gate oxide or silicon nitride was checked.", "levels": "Passed in HSE06 and DD-r²SCAN, and missed in the other two. 55 of 57 were found, and missed by 0.13 eV on average (10% of the gap), and by up to 0.67. DD-r²SCAN's missed by 0.13, HISS's by 0.18 and r²SCAN's by 0.28. Differences within a host missed by 0.14 eV, which is 90% of their mean size, though those over 0.2 eV had the right sign in 93% of pairs. The only three in oxides (Ga₂O₃ and ZnO) were all about 0.4 eV too shallow (34 to 71% of their depth). HSE06's gaps of GaN and AlN are 8% too narrow, and the other hybrids' 5 to 16% too wide. Oxides' gaps may be further off.", "relaxation_energies": "Missed. 20 were too large by 0.17 eV on average (53% of the measured mean), as an offset and not a factor, and the other hybrids' were larger still. In GaN about 0.07 eV of that comes from how the measured ones are defined. Changes within a host were good to 28%, and those over 0.1 eV had the right sign in 96% of pairs. Ten phonon energies were 37% too low, largely as they leave out the ions beyond the cell.", "light": "Missed. All 16 energies were too low, by 0.45 eV on average (17%; DD-r²SCAN's missed by 12% and HISS's by 11%) and by up to 1.3 in ZnO, though changes over 0.2 eV within a host all had the right sign. Ten widths in GaN were within 11% on average, but their order was unreliable.", "cross_sections": "Missed badly. 30 of 44 got a value. The 16 that release under three times their relaxation energy were off by a median factor of 10, and by up to 10⁵. The other 14 were off by a median factor of about 6,000, and by up to 10¹⁰ or more, nearly all too low, as were all 7 at attractive centres.", "barriers": "Missed. The cross-sections' own had a value for only 11, which missed by 0.02 eV on average, or as much as their size. Of the 16 classical barriers on the curves, 8 were under 0.1 eV, and the rest were 0.12 to 2.3 eV. So a high barrier or a small cross-section here doesn't show that the real capture is slow."}, "known_error": "A random sample, of 69 levels of 25 defects, was repeated in HSE06 in a cell about twice as large, at one k-point. In gaps over 2 eV the levels moved by 0.3% of the gap on average, the relaxation energies by 1.5% of their mean and the barriers by 5% of theirs. In narrower gaps those were 1.3%, 7% and 27%, the last mostly in a few cases. Cross-sections typically moved under twofold, but at worst by over 10⁵ (in Ge). By the later, fuller set of those repeats, about one in nine distances between the minima, and one in seven Huang–Rhys factors, moved by 10% or more. Searching 26 crossings in all coordinates changed their barriers by about 20% of their mean, and lowered 5 by over 0.1 eV. In a small cell, VASP's HSE06 repeated 172 sums of the two relaxation energies to 0.3% of their mean in the wider gaps, and to 0.5% in the narrower. In one more it ended in another electronic state, and was 55% higher. A barrier that rests on an extended curve is rough. Searching 61 defects again, with three times the random moves, found a lower state at 7 of their 183 stable charges (4%).", "definitions": "Q is the mass-weighted distance along the straight line from the higher charge's minimum (x = 0) to the lower's (x = 1). A charge's relaxation energy is its energy at the other's structure above its own minimum. Its phonon energy is from the cell's curvature along Q about that minimum, and its Huang–Rhys factor counts the phonons in its relaxation. A barrier on the curves is the least classical energy at which the two states meet, with the carrier at its band's edge. Tunnelling or a crossing off the line can make a real activation energy far lower, and a repulsive centre's field adds to it. Marcus's is (released − λ)²/4λ, for the mean relaxation energy λ, where the two are within twofold. A capture is inverted if it releases more than the final charge's relaxation energy. Light's energies are vertical ones, between the level and that band's edge. They're given where they lie in the gap and both charges keep the carrier on the defect, and don't show that it glows. A width is at half height, for a Gaussian. It takes one vibration along the line for all those in the cell, and so is narrower than they would give wherever soft and stiff ones both take part. A cross-section is for direct capture by many phonons alone, into one final structure, and is the coefficient over √(3kT/m), with the density-of-states mass. It leaves out capture through excited or hydrogen-like states, other vibrations, Auger capture and light, so a real one can be far larger. The carrier is taken to be in its band, though many oxides trap holes by themselves. A host's atom between the sites, with an empty site beside it, has sometimes just swung aside by about 1 Å, with its bonds whole. A small v is a vacancy.", "notes_with_values_in_HSE06_unless_they_name_another_method": ["Some of these results are doubtful; see the notes after them."], "band_gap_eV": {"HSE06": 7.82, "DD-r²SCAN": 10.58, "HISS": 8.97, "r²SCAN": 6.61}, "level_above_valence_band_eV": {"HSE06": 2.33, "DD-r²SCAN": 3.68, "HISS": 2.84, "r²SCAN": 1.32}, "distance_between_the_minima_u½Å": {"HSE06": 10.39, "DD-r²SCAN": 11.08, "HISS": 10.82, "r²SCAN": 10.24}, "longest_move_of_an_atom_Å": {"HSE06": 1.25, "DD-r²SCAN": 1.26, "HISS": 1.26, "r²SCAN": 1.26}, "part_of_each_relaxation_energy_from_ions_beyond_the_cell_eV": 0.33, "states": [{"charge": 1, "net_spin_μB": 0, "structure_in_HSE06": "One O lies between the sites, with 1 S at 1.63 Å and 1 Si at 1.69 Å. One B lies 0.82 Å from a 4-fold site of Si, with 2 O at 1.31 to 1.32 Å and 1 S at 1.91 Å. One S lies 0.66 Å from a 2-fold site of O, with 1 O at 1.63 Å, 1 B at 1.91 Å and 1 Si at 2.29 Å. A 2-fold site of O is empty, 1.18 Å from the O, 2.32 Å from the B and 2.26 Å from the S.", "relaxation_energy_eV": {"HSE06": 2.38, "DD-r²SCAN": 2.66, "HISS": 2.56, "r²SCAN": 1.91}, "phonon_energy_meV": {"HSE06": 34, "DD-r²SCAN": 35, "HISS": 35, "r²SCAN": 33}, "Huang_Rhys_factor": {"HSE06": 64.0, "DD-r²SCAN": 70.0, "HISS": 66.0, "r²SCAN": 51.0}}, {"charge": 0, "net_spin_μB": 1, "structure_in_HSE06": "One B lies 0.72 Å from a 4-fold site of Si, with 3 O at 1.37 to 1.38 Å. One S lies 0.60 Å from a 2-fold site of O, with 1 Si at 2.08 Å and 1 B at 2.58 Å. Those two atoms are 2.58 Å apart.", "relaxation_energy_eV": {"HSE06": 3.76, "DD-r²SCAN": 4.2, "HISS": 4.11, "r²SCAN": 3.74}, "phonon_energy_meV": {"HSE06": 40, "DD-r²SCAN": 41, "HISS": 41, "r²SCAN": 40}, "Huang_Rhys_factor": {"HSE06": 88.0, "DD-r²SCAN": 96.0, "HISS": 94.0, "r²SCAN": 87.0}}], "electron_capture": {"reaction": "B_Si–S_O(+1) + e⁻ → B_Si–S_O(0)", "centre": "attractive", "energy_released_eV": {"HSE06": 5.5, "DD-r²SCAN": 6.9, "HISS": 6.13, "r²SCAN": 5.28}, "barrier_on_the_curves_eV": {"HSE06": "not found, as the level stops moving", "DD-r²SCAN": "not found, as the level stops moving", "HISS": "not found, as the level stops moving", "r²SCAN": "not found, as the level stops moving"}, "Marcus's_barrier_eV": {"HSE06": 0.48, "DD-r²SCAN": 0.88, "HISS": 0.59, "r²SCAN": 0.53}, "emitted_light_eV": {"HSE06": 1.74, "DD-r²SCAN": 2.7, "HISS": 2.02, "r²SCAN": 1.54}, "its_width_at_0_K_eV": {"HSE06": 0.54, "DD-r²SCAN": 0.54, "HISS": 0.54, "r²SCAN": 0.54}, "absorbed_light_that_frees_the_carrier_eV": {"DD-r²SCAN": 9.56, "HISS": 8.69}, "no_cross_section": "The curves give none."}, "hole_capture": {"reaction": "B_Si–S_O(0) + h⁺ → B_Si–S_O(+1)", "centre": "neutral", "energy_released_eV": {"HSE06": 2.33, "DD-r²SCAN": 3.68, "HISS": 2.84, "r²SCAN": 1.32}, "barrier_on_the_curves_eV": {"HSE06": 0.0, "DD-r²SCAN": "not found, as the level stops moving", "HISS": 0.06}, "Marcus's_barrier_eV": {"HSE06": 0.05, "DD-r²SCAN": 0.0, "HISS": 0.02, "r²SCAN": 0.2}, "emitted_light_eV": {"DD-r²SCAN": 1.02, "HISS": 0.28}, "absorbed_light_that_frees_the_carrier_eV": {"HSE06": 6.09, "DD-r²SCAN": 7.88, "HISS": 6.95, "r²SCAN": 5.07}, "doubts_on_the_cross_section": "A value over 1.0e-14 cm² passes what s-wave scattering allows at 300 K, so it only shows that the capture is very fast.", "direct_multiphonon_cross_section_at_300_K_cm²": {"HSE06": 1.3e-12, "HISS": 8.5e-13, "r²SCAN": 4.4e-16}, "its_range_among_the_hybrids_in_decades": 0.2, "in_HSE06": {"coupling_eV_per_u½Å": 0.054, "coupling_taken_at": "B_Si–S_O(+1)", "Sommerfeld_factor_at_300_K": 1.0, "coefficient_at_300_K_cm³_per_s": 7.2e-06, "cross_section_cm²": {"150 K": 1.5e-12, "450 K": 1.1e-12}, "its_activation_energy_near_300_K_eV": -0.01}}, "agreement_between_methods": {"the_level_lies": {"in the gap's lower half": "HSE06, DD-r²SCAN, HISS and r²SCAN"}, "the_electron's_capture_is": {"inverted": "HSE06, DD-r²SCAN, HISS and r²SCAN"}, "the_hole's_capture_is": {"not inverted": "HSE06 and r²SCAN", "inverted": "DD-r²SCAN and HISS"}, "range_of_λ_among_the_hybrids_as_percent_of_its_mean": 11}, "atoms_in_HSE06": {"orbital_that_takes_the_carrier": "By Löwdin's projections at x = 0.5 and one k-point, which can make like atoms differ, it has 57% on S1 (mostly p) and 28% on O1 (mostly p), and 1% on the half of the atoms that is furthest from the defect.", "bonds_and_near_distances_that_change_most_Å_from_+1_to_0": ["O1–S1 1.625 → 2.797", "O1–B1 2.493 → 1.378", "B1–S1 1.910 → 2.583", "Si2–S1 2.285 → 2.076", "O1–Si1 1.689 → 1.615", "O2–B1 1.313 → 1.370"], "columns": "atom | place at x = 0, in Å from the defect's middle | move to x = 1, in Å | moments at x = 0 and 1, in μB | Bader charges likewise", "nearest_atoms": ["O1 | 0.13 0.49 -0.88 | -0.31 0.65 1.02 | 0.00 0.04 | -1.39 -1.65", "B1 | 0.33 -0.64 1.33 | -0.08 0.95 -0.19 | 0.00 0.01 | 2.29 2.44", "S1 | -0.23 -1.03 -0.45 | 0.05 -0.52 -0.15 | 0.00 0.79 | -0.04 -0.71", "O2 | -0.63 -0.60 2.22 | 0.04 0.29 -0.20 | 0.00 0.00 | -1.64 -1.67", "O3 | 1.61 -0.33 1.43 | -0.01 0.53 -0.09 | 0.00 0.01 | -1.64 -1.65", "Si1 | -1.06 1.58 -1.37 | -0.04 0.13 0.32 | 0.00 0.01 | 3.34 3.35", "O4 | -1.68 2.48 -0.20 | -0.37 0.40 -0.27 | 0.00 0.00 | -1.67 -1.68", "Si2 | 1.34 -2.51 -1.21 | 0.09 -0.17 -0.04 | 0.00 0.05 | 3.23 3.24"]}, "curves_in_HSE06": {"columns": "x | Q in u½Å | the cell's energy in eV above its own minimum, of B_Si–S_O(+1) | of B_Si–S_O(0). Brackets mark a point that the curve leaves out, as one charge's electrons are changing their state there or before it, and a dash one that wasn't obtained.", "points": ["-0.39 | -4.08 | 2.561 | –", "-0.28 | -2.95 | 1.384 | (4.930)", "-0.19 | -1.94 | 0.604 | (4.327)", "-0.10 | -1.05 | 0.173 | (3.893)", "0.00 | 0.00 | 0.000 | 3.429", "0.10 | 1.04 | 0.145 | 3.027", "0.20 | 2.08 | 0.512 | 2.704", "0.30 | 3.12 | 0.986 | 2.426", "0.40 | 4.16 | 1.457 | 2.144", "0.50 | 5.20 | 1.842 | 1.825", "0.60 | 6.23 | 2.088 | 1.449", "0.70 | 7.27 | 2.189 | 1.012", "0.80 | 8.31 | 2.176 | 0.555", "0.90 | 9.35 | 2.066 | 0.169", "1.00 | 10.39 | 2.045 | 0.000", "1.10 | 11.38 | 2.324 | 0.218", "1.16 | 12.00 | 2.748 | 0.628", "1.22 | 12.71 | 3.552 | 1.425", "1.29 | 13.41 | 4.773 | 2.626"]}, "host_crystal": {"primitive_cell_Å": ["4.9192 0.0000 0.0000", "-2.4596 4.2602 0.0000", "0.0000 0.0000 5.4160"], "supercell_matrix": [[-2, 1, 0], [-2, -3, 0], [2, 1, 2]], "nearest_image_Å": 13, "means_over_directions_in_r²SCAN": {"optical_permittivity": 2.4, "static_permittivity": 4.5, "mean_longitudinal_optical_phonon_meV": 124}, "masses_of_one_band_and_valley_in_HSE06": {"electron": {"density_of_states": 0.49, "harmonic_mean": 0.49}, "hole": {"density_of_states": 4.2, "harmonic_mean": 3.0}}}, "notes_on_the_results": {"notes_with_values_in_HSE06_unless_they_name_another_method": ["At the other charge's structure B_Si–S_O(+1) has a lower electronic state than the one whose values are given: by 0.82 eV in HSE06 (net spin 2 μB), 1.23 eV in DD-r²SCAN (net spin 2 μB), 1.01 eV in HISS (net spin 2 μB) and 0.72 eV in r²SCAN (net spin 2 μB).", "This B_Si–S_O(0) lies 0.10 eV above the lowest that was found at that charge, and so is metastable. The level between the two charges' lowest states is at 2.23 eV from the valence band's edge.", "In HSE06, DD-r²SCAN, HISS and r²SCAN the level stops moving along the line before it reaches the conduction band. An excited state, which an extended curve may follow, or other motions could still take it there, so this doesn't show that electrons are captured slowly.", "In HSE06, DD-r²SCAN, HISS and r²SCAN a curve has a hump between the minima, so the straight line is a poor path, and its barriers, phonon energies and cross-sections may be far off.", "In DD-r²SCAN the level stops moving along the line before it reaches the valence band. An excited state, which an extended curve may follow, or other motions could still take it there, so this doesn't show that holes are captured slowly.", "A level that involves a strongly relaxed state can depend on the cell. "]}, "run_times": ["HSE06 relaxation and search for lower electronic states in our DFT code, 4 runs (144 atoms): 21 to 39 s each on one H100.", "HSE06 in our DFT code: both charges' relaxations, the points of both curves, and the searches for lower electronic states (144 atoms): 241 s on one H100.", "HSE06 relaxation of the perfect supercell, and band edges in the primitive cell, in our DFT code (144 atoms): 15 s on one H200.", "HSE06 electron–phonon couplings with the band edges in our DFT code (144 atoms): 50 s on one H100.", "DD-r²SCAN in our DFT code: both charges' relaxations, the points of both curves, and the searches for lower electronic states (144 atoms): 316 s on one H100.", "DD-r²SCAN relaxation of the perfect supercell, and band edges in the primitive cell, in our DFT code (144 atoms): 14 s on one H200.", "HISS in our DFT code: both charges' relaxations, the points of both curves, and the searches for lower electronic states (144 atoms): 294 s on one H100.", "HISS relaxation of the perfect supercell, and band edges in the primitive cell, in our DFT code (144 atoms): 24 s on one H200.", "r²SCAN in our DFT code: both charges' relaxations, the points of both curves, and the searches for lower electronic states (144 atoms): 905 s on 32 vCPUs (AMD EPYC 9755).", "r²SCAN relaxation of the perfect supercell, and band edges in the primitive cell, in our DFT code (144 atoms): 10 s on 32 vCPUs (AMD EPYC)."]}